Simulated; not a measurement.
{"formula": "CaMn2F6", "space_group": "P4_2/mnm", "property": "relaxed structure and formation energy", "method": {"name": "r²SCAN+U (U = 1.7 eV on Mn)", "program": "dft", "known_error": "On oxides and halides with a U in our tests, it missed measured formation enthalpies by 0.03 eV per atom and volumes by 1% on average. Its competing phases and elements may have used any of our builds. Put on one zero, their energies agreed within 0.13 meV per atom in nine of ten, but about one magnetic run in fifty ended in another state."}, "notes": ["A learned potential took the relaxation's first steps, and DFT finished it. No distortion of lower symmetry was looked for, except any that an order of spins or orbitals brings, so the crystal may be unstable against one.", "The hull is built from a list of measured and predicted phases of these elements, in the same method. Most of those were relaxed by a learned potential and then loosely by DFT, which in a few left the potential's cell as it was.", "The energies of the metals with a U, and of O₂, F₂ and Cl₂, each have a shift that is fitted to measured formation enthalpies.", "In our tests on fluorides of Cr and Co, the method favoured the metal's higher valence by about 0.2 eV per metal atom, which bears on the energy above the hull.", "A label such as F1 counts that element's sites, in the structure's order.", "The formation energy is relative to fcc Ca, Mn's fitted energy and F₂'s fitted energy.", "Our list of phases has no other structure of this formula, so none was compared.", "In our tests on five chlorides and bromides, the gap in r²SCAN with a U was up to 1.5 eV too narrow. We have tested no fluoride, whose gap may be several eV too narrow.", "r²SCAN+U can choose the wrong magnetic order, or give one to a crystal that really has none."], "structure": {"cell": {"a": 4.986, "c": 10.163}, "sites": [["Ca", "2a", 0, 0, 0], ["Mn", "4e", 0, 0, 0.3328], ["F", "4f", 0.3154, 0.3154, 0], ["F", "8j", 0.3001, 0.3001, 0.3259]], "relaxed_in": "r²SCAN+U (U = 1.7 eV on Mn)", "before_relaxation": {"source": "a calculated one from the Alexandria database", "space_group": "P4_2/mnm", "cell": {"a": 5.061, "c": 10.256}, "sites": [["Ca", "2a", 0, 0, 0], ["Mn", "4e", 0, 0, 0.3328], ["F", "4f", 0.3149, 0.3149, 0], ["F", "8j", 0.3003, 0.3003, 0.3261]]}}, "values": {"formation_energy_eV_per_atom": -3.356, "energy_above_hull_meV_per_atom": 32, "band_gap_eV": 4.14, "gap_is_direct": false, "least_direct_gap_eV": 4.35, "density_g_per_cm3": 3.47, "volume_Å3_per_atom": 14.04, "magnetic_order": "antiferromagnetic", "kind_of_order_is_decided_in_this_method": true, "net_moment_μB_per_formula_unit": 0.0, "dimensions_of_bonding": 3, "is_polar": false, "nearest_neighbours_Å": {"Mn–F": 2.12, "Ca–F": 2.22}, "neighbours": {"Ca": "6 F (2 at 2.22 and 4 at 2.26 Å) [CaF₆ octahedron, angles 77 to 103°]", "Mn": "6 F (2 at 2.12 and 4 at 2.14 Å) [MnF₆ octahedron, angles 75 to 101°]", "F1": "2 Mn at 2.14 Å and 1 Ca at 2.22 Å", "F2": "2 Mn at 2.12 and 2.14 Å and 1 Ca at 2.26 Å"}, "shortest_distances_of_other_pairs_Å": {"Ca–Mn": 3.38, "Mn–Mn": 3.4}, "lowest_mixture_of_other_formulas": [{"formula": "MnF2", "space_group": "P4_2/mnm", "share_of_atoms": 0.667, "formation_energy_eV_per_atom": -2.953, "structure_is_from": "the Materials Project"}, {"formula": "CaF2", "space_group": "Fm-3m", "share_of_atoms": 0.333, "formation_energy_eV_per_atom": -4.259, "structure_is_from": "the Materials Project"}], "energy_above_that_mixture_meV_per_atom": 32}, "notes_on_the_results": {"notes": ["Through its 6 F, Ca shares edges with 2 Mn, and corners with 8 Mn. Through its 6 F, Mn shares edges with 1 Ca and 1 Mn, and corners with 4 Ca and 4 Mn (Mn–F–Mn 133°).", "The relaxed crystal is itself among the listed phases, one from Alexandria.", "Occupations of the d shells' natural orbitals, out of 1 for each spin, with U = 1.7 eV on Mn: Mn, majority 1.00 × 3, 0.99 × 2 and minority 0.07 × 2, 0.02 × 3.", "The band gap is indirect, from R to Γ. The least direct gap lies at Γ."]}, "run_times": {"relaxation_and_ground_state": ["The learned potential PET-OMat, first guess at the structure, which DFT may not use (18 atoms): 11 s on 4 vCPUs (Intel Xeon).", "r²SCAN+U single point, 9 runs (18 atoms, spin-polarised): from 13 s (75 k-points, light settings) to 37 s (144 k-points) on 4 vCPUs (AMD EPYC), summing to 3.1 min.", "r²SCAN+U single point, 9 runs (36 atoms, 32 k-points, spin-polarised, light settings): 11 to 16 s each on 16 vCPUs (AMD EPYC), summing to 2.0 min.", "r²SCAN+U relaxation (18 atoms, 75 k-points, spin-polarised, 5 steps): 12 s on 16 vCPUs (AMD EPYC).", "r²SCAN+U single point with band energies, 2 runs (18 atoms, 144 k-points, spin-polarised): 20 s (bands at 20 k-points) and 27 s (bands at 46 k-points) on 16 vCPUs (AMD EPYC).", "Together these used 61 vCPU-minutes."]}}